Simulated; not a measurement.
{"title": "The residual resistivity of Cu (fcc) with Ti on sites of Cu, 5.8 for each 100 of all its sites", "composition, at.%": {"Cu": 94.2, "Ti": 5.8}, "the perfect crystal": "Cu (fcc), Fm-3m (225)", "series": ["The residual resistivity of Cu (fcc) with Ti on sites of Cu", "The residual resistivity of Cu (fcc) with defects, about 6 for each 100 of all the crystal's sites", "The residual resistivity of metals with Ti on sites of the host, about 6 for each 100 of all the crystal's sites"], "method": "The Kubo–Greenwood formula, summed by our own script on the levels and velocities of plane-wave PAW DFT in VASP 6.6.1, in r²SCAN, PBEsol and LDA, all on structures that PBEsol relaxed at 400 eV on 2×2×2 k-points. Each method has one self-consistent run on each cell, on 8 other inequivalent k-points, at 400 eV, with a Gaussian smearing of 0.1 eV and the PBE PAW datasets Ti_pv and Cu. The runs have no spin, and no moments were tried. A periodic cell conducts perfectly by itself, so each one's conductivity, as a mean over directions, was summed with an added scattering rate η of 0.1 to 0.5 eV (a Lorentzian's half width), and fitted to 1/(ρ + aη) + cη. The result is the cells' mean ρ, and the extrapolation is our own. The atoms are at rest, so it leaves out phonons, as well as grain boundaries, surfaces, spin–orbit coupling and localisation beyond the cell.", "structures found by": "Three supercells of different shapes each had 208 Cu sites. In each, 12 random Cu atoms were replaced by Ti. Each cell was shaken and relaxed on the learned potential PET-MAD, and PBEsol then relaxed its atoms and its cell. The disorder is frozen in, and wasn't annealed. We didn't calculate whether the crystal would hold so much, or would hold it in this form, so a real film may instead have other defects, clusters or a second phase.", "our tests": "We compared about 680 of our results with about 3 defects for each 100 sites, in PBEsol, with the dilute limit by another method and program, which they needn't match exactly. In hosts with ample carriers, about 530 defects with no spin gave a median of 0.99 times that limit, with four fifths between 0.78 and 1.22 times, and all between 0.3 and 2.5. Another 70 weak scatterers, whose limit is under 5 µΩ·cm, gave 0.8 to 2.3 times, and 34 that were run with spin 0.2 to 1.9. In semimetals and other hosts with few carriers, 46 gave 0.1 to 3.3 times. That leaves out the cases that we call unresolved and ten whose guests lay in another place, and no larger amount was compared. The functionals share these errors, so their spread is no bound on them.", "lab check": "This method narrowly passed its lab check on crystals. r²SCAN (or PBEsol, for three with moments) was off by a factor of 1.32 on average, where our limit for passing is 1.35, against the measured residual resistivities of 21 crystals with 2 to 26% of vacancies or solutes. It gave 0.6 to 1.3 times the measured value, but 3.5 times for one nitride whose perfect crystal is unstable. It put in the right order all ten pairs that differ only in amount, and whose measured values differ by over 20%. None had interstitials or exchanged atoms, and none was of NiAl, TiN, Ru, Mo, Rh or Ir.", "results": {"r²SCAN": {"the residual resistivity, in µΩ·cm": 64.6, "the same from each cell alone, µΩ·cm": [67.5, 64.1, 62.3], "the same from η of 0.2 to 0.6 eV, µΩ·cm": 66.3, "the same for the perfect crystal, which should give zero, µΩ·cm": 0.0, "states at the Fermi level, per eV and atom": 0.4, "the perfect crystal's states there": 0.29}, "PBEsol": {"the residual resistivity, in µΩ·cm": 65.8, "the same from each cell alone, µΩ·cm": [68.5, 65.9, 63.0], "the same from η of 0.2 to 0.6 eV, µΩ·cm": 67.3, "the same for the perfect crystal, which should give zero, µΩ·cm": 0.0, "states at the Fermi level, per eV and atom": 0.43, "the perfect crystal's states there": 0.31}, "LDA": {"the residual resistivity, in µΩ·cm": 66.5, "the same from each cell alone, µΩ·cm": [69.4, 66.4, 63.7], "the same from η of 0.2 to 0.6 eV, µΩ·cm": 67.9, "the same for the perfect crystal, which should give zero, µΩ·cm": 0.0, "states at the Fermi level, per eV and atom": 0.43, "the perfect crystal's states there": 0.31}}, "the methods' range, as % of their mean": 3, "the resistivity over the number of defects for each 100 of all the sites, µΩ·cm": {"r²SCAN": 11, "PBEsol": 11, "LDA": 12}, "each element's rough share of the states at the Fermi level within the atoms' spheres, in r²SCAN, %": {"Cu": 73, "Ti": 27}, "the relaxed cells, in PBEsol": {"density, g/cm³": 8.97, "the perfect crystal's density, g/cm³": 9.37, "swelling over the perfect crystal with as many sites, % by volume (unsure by 0.5 points or more)": 2.9, "the largest principal strain of any cell against the perfect crystal, at equal volumes, % (unsure by up to 2 points)": 0.5, "rms move of the atoms from their sites, Å": 0.05, "shortest and typical distance from an atom of the first element to the nearest of the second, Å": {"Ti–Ti": [2.62, 3.25], "Ti–Cu": [2.51, 2.54], "Cu–Cu": [2.46, 2.5]}}, "the first cell": {"vectors, Å": [[3.598, -8.973, 8.971], [3.605, -7.169, -10.758], [12.612, 5.384, -0.007]], "atoms, Å": [["Ti", 16.28, -10.75, -1.8], ["Ti", 8.98, -7.14, -5.38], ["Ti", 10.74, -10.75, -0.09], ["Ti", 14.45, -7.14, 0.01], ["Ti", 12.66, -10.74, 1.83], ["Ti", 7.14, -3.66, -7.14], ["Ti", 5.43, -9.0, -3.6], ["Ti", 14.39, 0.03, -3.56], ["Ti", 14.41, -0.01, -0.02], ["Ti", 7.22, -1.78, -1.79], ["Ti", 7.15, -3.58, 3.55], ["Ti", 9.04, -3.63, 5.43], ["Cu", 16.22, -3.58, -8.95], ["Cu", 16.22, -5.37, -7.2], ["Cu", 16.23, -7.14, -5.42], ["Cu", 14.47, -10.77, -3.58], ["Cu", 16.24, -8.92, -3.62], ["Cu", 18.03, -7.15, -3.63], ["Cu", 14.43, -12.59, -1.81], ["Cu", 18.06, -8.92, -1.8], ["Cu", 10.84, -5.39, -8.97], ["Cu", 12.61, -3.61, -8.95], ["Cu", 14.45, -1.81, -8.93], ["Cu", 8.97, -8.93, -7.23], ["Cu", 10.85, -7.19, -7.19], ["Cu", 12.63, -5.42, -7.16], ["Cu", 14.39, -3.62, -7.19], ["Cu", 9.0, -10.76, -5.36], ["Cu", 10.81, -8.96, -5.35], ["Cu", 12.6, -7.19, -5.36], ["Cu", 14.41, -5.39, -5.39], ["Cu", 16.19, -3.61, -5.41], ["Cu", 8.99, -12.59, -3.6], ["Cu", 10.78, -10.78, -3.55], ["Cu", 12.62, -8.94, -3.54], ["Cu", 14.41, -7.16, -3.58], ["Cu", 16.2, -5.41, -3.6], ["Cu", 8.96, -14.37, -1.8], ["Cu", 10.78, -12.62, -1.83], ["Cu", 12.65, -10.76, -1.84], ["Cu", 14.42, -8.94, -1.82], ["Cu", 16.26, -7.17, -1.82], ["Cu", 14.41, -10.74, -0.04], ["Cu", 16.27, -8.95, 0.04], ["Cu", 18.03, -7.17, 0.03], ["Cu", 5.35, -7.17, -8.98], ["Cu", 7.18, -5.39, -9.03], ["Cu", 9.05, -3.61, -9.03], ["Cu", 5.4, -8.95, -7.15], ["Cu", 7.16, -7.12, -7.22], ["Cu", 9.04, -5.37, -7.21], ["Cu", 10.84, -3.62, -7.17], ["Cu", 12.6, -1.8, -7.2], ["Cu", 14.43, 0.01, -7.14], ["Cu", 5.41, -10.8, -5.44], ["Cu", 7.21, -8.98, -5.42], ["Cu", 10.85, -5.36, -5.39], ["Cu", 12.64, -3.59, -5.39], ["Cu", 14.41, -1.81, -5.41], ["Cu", 7.2, -10.81, -3.62], ["Cu", 8.98, -8.97, -3.57], ["Cu", 10.81, -7.12, -3.58], ["Cu", 12.63, -5.37, -3.59], ["Cu", 14.43, -3.59, -3.62], ["Cu", 7.19, -12.55, -1.82], ["Cu", 8.93, -10.77, -1.84], ["Cu", 10.79, -8.92, -1.86], ["Cu", 12.61, -7.12, -1.79], ["Cu", 14.43, -5.35, -1.82], ["Cu", 16.21, -3.6, -1.78], ["Cu", 7.16, -14.37, 0.01], ["Cu", 8.93, -12.6, -0.03], ["Cu", 12.6, -8.94, -0.04], ["Cu", 16.26, -5.35, 0.01], ["Cu", 14.46, -8.94, 1.82], ["Cu", 16.27, -7.13, 1.83], ["Cu", 3.58, -7.21, -7.14], ["Cu", 5.31, -5.41, -7.19], ["Cu", 5.41, -7.16, -5.38], ["Cu", 7.14, -5.4, -5.34], ["Cu", 9.03, -3.63, -5.34], ["Cu", 10.89, -1.81, -5.34], ["Cu", 12.61, 0.02, -5.39], ["Cu", 7.19, -7.16, -3.53], ["Cu", 9.0, -5.35, -3.53], ["Cu", 10.83, -3.62, -3.56], ["Cu", 12.62, -1.84, -3.57], ["Cu", 5.42, -10.79, -1.76], ["Cu", 7.22, -8.98, -1.77], ["Cu", 9.0, -7.15, -1.8], ["Cu", 10.82, -5.38, -1.77], ["Cu", 12.61, -3.61, -1.78], ["Cu", 14.41, -1.86, -1.78], ["Cu", 7.23, -10.76, 0.02], ["Cu", 8.97, -8.91, -0.01], ["Cu", 10.81, -7.18, 0.0], ["Cu", 12.58, -5.36, 0.02], ["Cu", 14.4, -3.62, 0.03], ["Cu", 7.21, -12.54, 1.81], ["Cu", 8.97, -10.73, 1.83], ["Cu", 10.78, -8.95, 1.83], ["Cu", 12.59, -7.19, 1.81], ["Cu", 14.41, -5.35, 1.84], ["Cu", 16.23, -3.59, 1.8], ["Cu", 12.64, -8.93, 3.64], ["Cu", 14.42, -7.15, 3.58], ["Cu", 16.22, -5.35, 3.59], ["Cu", 3.61, -5.38, -5.37], ["Cu", 5.33, -3.58, -5.32], ["Cu", 7.18, -1.77, -5.34], ["Cu", 3.6, -7.19, -3.58], ["Cu", 5.38, -5.39, -3.57], ["Cu", 7.19, -3.6, -3.61], ["Cu", 9.04, -1.8, -3.63], ["Cu", 10.85, -0.01, -3.6], ["Cu", 12.59, 1.85, -3.61], ["Cu", 5.39, -7.17, -1.76], ["Cu", 7.18, -5.34, -1.78], ["Cu", 9.02, -3.59, -1.77], ["Cu", 10.8, -1.81, -1.8], ["Cu", 12.56, -0.01, -1.79], ["Cu", 5.45, -8.97, -0.01], ["Cu", 7.18, -7.15, -0.03], ["Cu", 9.0, -5.39, 0.0], ["Cu", 10.79, -3.59, 0.0], ["Cu", 12.58, -1.84, 0.01], ["Cu", 5.43, -10.72, 1.79], ["Cu", 7.21, -8.93, 1.79], ["Cu", 8.99, -7.17, 1.78], ["Cu", 10.81, -5.39, 1.79], ["Cu", 12.6, -3.6, 1.81], ["Cu", 14.4, -1.84, 1.8], ["Cu", 7.18, -10.73, 3.59], ["Cu", 8.99, -8.94, 3.6], ["Cu", 10.8, -7.17, 3.6], ["Cu", 12.6, -5.39, 3.59], ["Cu", 14.39, -3.59, 3.61], ["Cu", 12.66, -7.18, 5.38], ["Cu", 14.4, -5.36, 5.37], ["Cu", 16.21, -3.59, 5.35], ["Cu", 5.43, -12.51, 3.6], ["Cu", 3.6, -3.55, -3.54], ["Cu", 5.38, -1.75, -3.59], ["Cu", 7.22, 0.05, -3.6], ["Cu", 3.62, -5.4, -1.78], ["Cu", 5.38, -3.58, -1.77], ["Cu", 9.07, 0.02, -1.81], ["Cu", 10.84, 1.81, -1.81], ["Cu", 12.61, 3.62, -1.81], ["Cu", 3.62, -7.22, 0.02], ["Cu", 5.38, -5.37, 0.02], ["Cu", 7.21, -3.6, 0.05], ["Cu", 9.04, -1.78, 0.03], ["Cu", 10.82, 0.0, 0.0], ["Cu", 12.6, 1.81, 0.01], ["Cu", 5.39, -7.18, 1.78], ["Cu", 7.19, -5.43, 1.77], ["Cu", 9.03, -3.6, 1.79], ["Cu", 10.83, -1.81, 1.81], ["Cu", 12.59, 0.0, 1.81], ["Cu", 5.41, -8.95, 3.57], ["Cu", 7.19, -7.17, 3.59], ["Cu", 9.02, -5.43, 3.57], ["Cu", 10.82, -3.6, 3.57], ["Cu", 12.61, -1.8, 3.59], ["Cu", 14.41, -0.02, 3.53], ["Cu", 5.4, -10.74, 5.38], ["Cu", 7.19, -8.95, 5.38], ["Cu", 8.99, -7.16, 5.4], ["Cu", 10.86, -5.44, 5.39], ["Cu", 12.59, -3.58, 5.37], ["Cu", 14.41, -1.77, 5.36], ["Cu", 10.83, -7.19, 7.17], ["Cu", 12.65, -5.41, 7.15], ["Cu", 14.43, -3.58, 7.12], ["Cu", 1.77, -3.52, -1.78], ["Cu", 3.6, -1.76, -1.79], ["Cu", 5.39, 0.03, -1.8], ["Cu", 3.59, -3.54, -0.02], ["Cu", 5.39, -1.75, 0.02], ["Cu", 7.23, 0.05, 0.0], ["Cu", 9.04, 1.8, -0.01], ["Cu", 10.84, 3.56, 0.0], ["Cu", 3.61, -5.39, 1.8], ["Cu", 5.36, -3.58, 1.74], ["Cu", 7.21, -1.74, 1.73], ["Cu", 9.05, 0.01, 1.78], ["Cu", 10.81, 1.79, 1.8], ["Cu", 3.58, -7.21, 3.58], ["Cu", 5.37, -5.43, 3.58], ["Cu", 9.04, -1.78, 3.57], ["Cu", 10.82, 0.0, 3.59], ["Cu", 5.38, -7.2, 5.38], ["Cu", 7.18, -5.43, 5.41], ["Cu", 10.84, -1.75, 5.39], ["Cu", 5.38, -8.97, 7.17], ["Cu", 7.17, -7.22, 7.18], ["Cu", 9.01, -5.45, 7.23], ["Cu", 1.77, -1.77, 0.02], ["Cu", 3.57, -0.02, -0.01], ["Cu", 5.4, 1.74, 0.0], ["Cu", 1.81, -3.56, 1.81], ["Cu", 3.57, -1.77, 1.8], ["Cu", 5.4, 0.02, 1.8], ["Cu", 3.63, -3.59, 3.57], ["Cu", 3.61, -5.4, 5.34], ["Cu", 3.59, -7.17, 7.15], ["Cu", 19.77, -10.76, -1.81]]}, "run_times": ["relaxations with the learned potential PET-MAD, and not DFT, 4 runs (208 atoms): 31 to 42 s each on 4 vCPUs (AMD EPYC, Intel Xeon).", "PBEsol relaxation, in VASP, 4 runs (208 atoms): 903 to 5,591 s each on 32 vCPUs (AMD EPYC, Intel Xeon).", "r²SCAN single point with optical matrix elements, in VASP, 6 runs (208 atoms): 2,275 to 7,420 s each on 32 vCPUs (AMD EPYC, Intel Xeon).", "PBEsol single point with optical matrix elements, in VASP, 6 runs (208 atoms): 2,152 to 4,265 s each on 32 vCPUs (AMD EPYC, Intel Xeon).", "LDA single point with optical matrix elements, in VASP, 6 runs (208 atoms): 2,284 to 5,994 s each on 32 vCPUs (AMD EPYC, Intel Xeon)."]}